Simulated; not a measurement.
{"formula": "V2CoB2", "space_group": "P4/mbm", "property": "magnetic ground state among collinear orders", "method": {"name": "r²SCAN", "program": "dft", "known_error": "On metals of V to Ni other than oxides and halides in our tests, it told rightly whether a magnet has a net moment or is an antiferromagnet in 82 of 96, made strong magnets' net moments 14% too large on average, and gave moments to 13 of 22 that have no magnetic order. Its competing phases and elements may have used any of our builds. Put on one zero, their energies agreed within 0.13 meV per atom in nine of ten, but about one magnetic run in fifty ended in another state."}, "notes": ["The moments are spins alone, and a site's is that within a sphere whose radius is about 0.4 of its atom's shortest bond.", "The polarisation is averaged over about 0.1 eV.", "Moments that are too large can reverse the polarisation's sign, as they do in iron.", "r²SCAN puts the magnetic metals Cr, Fe and Co too low in energy beside many of their compounds, so one that has been made can seem unstable, most of all where that element is among its competing phases.", "In our tests r²SCAN made most magnetic metals' net moments too large, a few by over half. A weak moment can be several times too large, and even a large one may not be real."], "caution": "Some of these results are doubtful; see the notes after them.", "structure": {"cell": {"a": 5.524, "c": 3.048}, "sites": [["V", "4g", 0.1779, 0.6779, 0], ["Co", "2b", 0, 0, 0.5], ["B", "4h", 0.3872, 0.8872, 0.5]], "relaxed_in": "r²SCAN", "starting_structure": "a calculated one from the Alexandria database"}, "values": {"magnetic_order": "ferromagnetic", "kind_of_order_is_decided_in_this_method": true, "net_moment_μB_per_formula_unit": 2.4, "magnetisation_T": 0.6, "site_moments_μB": {"V": 0.47, "Co": 1.42, "B": -0.04}, "spin_polarisation_at_fermi_level_percent": 12, "list_of_orders": [{"order": "parallel spins", "energy_meV_per_magnetic_atom": 0}, {"order": "spins opposed in half of the Co–Co pairs at 3.05 Å, none at 3.91 Å and none at 5.52 Å", "energy_meV_per_magnetic_atom": 54}, {"order": "spins opposed in none of the Co–Co pairs at 3.05 Å, half at 3.91 Å and half at 5.52 Å", "energy_meV_per_magnetic_atom": 70}, {"order": "spins opposed in none of the Co–Co pairs at 3.05 Å, half at 3.91 Å and all at 5.52 Å", "energy_meV_per_magnetic_atom": 85}, {"order": "spins opposed in all of the Co–Co pairs at 3.05 Å, none at 3.91 Å and none at 5.52 Å", "energy_meV_per_magnetic_atom": 86}]}, "ground_state": {"method": "r²SCAN", "program": "dft", "energy_above_hull_meV_per_atom": 42}, "notes_on_the_results": {"notes": ["By their coarse meshes of k-points, the list's energies can be several meV off.", "This is the lowest state found from 12 collinear starts. The list's distances and energies, per Co, are from rougher runs with fewer k-points, on the structure relaxed from parallel spins. With the two compared states relaxed and with the full k-points, the best other state of short period (spins opposed in none of the pairs at 3.05 Å, half at 3.91 Å and all at 5.52 Å) lies 85 meV per Co higher. An order that turns over less often, as with two layers up and two down, or unevenly, as with one spin in four, lies closer to parallel spins, at +54 meV per Co in the rougher runs, but isn't counted as the best other state. At least one more order whose period is longer than the shortest in its direction lies closer too, and isn't counted either. The list leaves out further states, from +87 up."]}}